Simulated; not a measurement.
{"property": "XPS core-level shifts at a defect", "host": "cuprite Cu₂O", "formula": "Cu2O", "space_group": "Pn-3m", "defect": "N on a site of O next to a vacancy of O", "symbol": "N_O–v_O(-1)", "charge": -1, "series": ["Core-level shifts of N in cuprite Cu₂O", "Core-level shifts of the host's atoms around a guest on a site of O next to a vacancy of O in cuprite Cu₂O"], "method": "Every value is calculated by DFT, and not measured, in the plane-wave PAW program VASP 6.6.1. The cell has 120 sites, on a lattice from r²SCAN in our DFT code, with one mean-value k-point, a cutoff of 410 eV, a finer grid for the density than usual and the PAW files Cu, N and O. The start is the lowest state of this charge in an earlier search of many sites, shapes and spins, in r²SCAN and HSE06. Its relaxation is in the meta-GGA r²SCAN, as a closed shell. That state's bonds, charges and core levels are used to choose at most three atoms, within 5.5 Å of the defect. On that structure, r²SCAN, the screened hybrid HSE06 and the GGA PBEsol give each one's binding energy as the difference of two total energies (ΔSCF), without and with a whole core hole. Its electron leaves the cell, the valence electrons relax, and the atoms and the other core electrons are held. The hole has no spin, and there is no spin–orbit coupling. Such an energy holds a constant of the PAW file, so only its shift is given, from a reference in the same supercell. Our own code aligns each cell with the perfect one by its far atoms' core levels, and takes out the potential of a charged defect's images, as Kumagai and Oba's point charges (Phys. Rev. B 89, 195205) in the crystal's calculated static permittivity. Bader charges are from critic2, with the smooth valence density summed in the whole density's basins, so they can differ from all-electron ones. The warm-ups start from neutral atoms' density, which in a charged cell draws a harmless warning from VASP's mixer (BRMIX).", "definitions": "A positive shift is to a higher binding energy. It's that between two peaks of one sample, with one Fermi level, in the limit of few defects. A defect that moves the Fermi level also moves all the peaks together, which isn't counted. A charged defect's own potential is counted, with no screening by free carriers or by a nearby defect of the other sign. The initial-state part is from the Kohn–Sham core level in the ground state, and the screening part is the rest, which is negative where the electrons screen the hole better than at the reference. The final state is the one that an SCF with a closed shell reached, and there are no satellites, widths or intensities. Few atoms lie beside a dilute defect, so a shift doesn't show that its peak could be seen. A small v is a vacancy.", "lab_check": "This method missed its lab check, whose mark was a mean miss of 25%. On 36 shifts of a host's atom with one or two known bonds changed, r²SCAN's mean miss was 0.63 eV, or 56% of the measured shifts' mean size (59% in HSE06 and 52% in PBEsol). Of the 34 that were measured at 0.3 eV or more, it gave 33 the right sign and 1 almost no shift, but it gave the smaller shift of Si–H in silicon the wrong sign. All are lines of O, C, Si, Ge or As, so no metal's line was checked, and none was measured at a lone defect in a bulk crystal. They are of the same bond at a surface, at an interface or in a film, where its strain, screening and charge differ. Our shift was too large in 13 of the 14 where our defect was charged (mostly O–H), and too small in 15 of the 22 where it was neutral. On 6 shifts between two forms of a guest, mostly in heavily doped or implanted samples, r²SCAN's mean miss was 2.55 eV (89%), with every sign right. Most of that miss is from two shifts in SiO₂ between forms of opposite charge, which it made about 2.5 times too large.", "known_error": "In our tests in r²SCAN, a cell about twice as large moved 35 shifts at 16 charged defects by a mean 0.02 eV (1.5% of their mean size) and at most 0.08, and 12 shifts at 6 neutral ones by a mean 0.04 eV (6%) and at most 0.15, at a deep defect in silicon. A cutoff of 600 eV with harder PAW files for the light elements moved 20 shifts by a mean 0.01 eV (0.7%). Like atoms' core levels in the perfect cells differ by up to 0.04 eV, and mostly by under 0.01, so a shift of under 0.1 eV means little. Searching 61 defects again, with three times the random moves, found a lower state at 7 of their 183 stable charges (4%).", "notes": ["Any electrons in the empty site are counted in its neighbours' Bader charges, and can be shared out unevenly among like atoms, so only their sum is reliable."], "lines": [{"line": "N 1s", "atom": "N1", "which": "the defect's own N", "neighbours_in_r²SCAN": "4 Cu at 1.81 Å", "Bader_charge_in_r²SCAN_e": -1.16, "against": "the line of N_O(-1) in the same crystal", "shift_eV": {"r²SCAN": 0.1, "HSE06": 0.13, "PBEsol": 0.09}, "agreement_between_methods": "The three methods don't settle the sign, as at least one is within 0.1 eV of zero. They span 0.04 eV, or 38% of their mean size.", "parts_in_r²SCAN_eV": {"initial_state": 0.15, "screening": -0.05}, "alignment_and_images_included_in_r²SCAN_eV": -0.03, "reference_sites_in_r²SCAN": [{"neighbours": "4 Cu at 1.81 Å", "Bader_charge_e": -1.17}]}, {"line": "Cu 2p", "atom": "Cu2", "which": "the Cu whose bonds the defect changes most, or one of several such, which is on or near a site of its own, 1.4 Å from the nearest part of the defect", "neighbours_in_r²SCAN": "1 O at 1.95 Å and 3 Cu at 2.44 Å", "Bader_charge_in_r²SCAN_e": 0.22, "against": "the line of Cu in the perfect crystal", "shift_eV": {"r²SCAN": -0.57, "HSE06": -0.6, "PBEsol": -0.58}, "agreement_between_methods": "The three methods agree on the sign. They span 0.03 eV, or 5% of their mean size.", "parts_in_r²SCAN_eV": {"initial_state": -0.62, "screening": 0.05}, "alignment_and_images_included_in_r²SCAN_eV": -0.46, "reference_sites_in_r²SCAN": [{"neighbours": "2 O at 1.84 Å", "Bader_charge_e": 0.55}]}, {"line": "O 1s", "atom": "O11", "which": "of the O at and around the defect, the one with the largest initial-state shift, which is on or near a site of its own, 3.4 Å from the nearest part of the defect", "neighbours_in_r²SCAN": "4 Cu at 1.84 to 1.95 Å", "Bader_charge_in_r²SCAN_e": -1.11, "against": "the line of O in the perfect crystal", "shift_eV": {"r²SCAN": -0.8, "HSE06": -0.83, "PBEsol": -0.78}, "agreement_between_methods": "The three methods agree on the sign. They span 0.05 eV, or 6% of their mean size.", "parts_in_r²SCAN_eV": {"initial_state": -0.67, "screening": -0.13}, "alignment_and_images_included_in_r²SCAN_eV": -0.46, "reference_sites_in_r²SCAN": [{"neighbours": "4 Cu at 1.84 Å", "Bader_charge_e": -1.1}]}], "structure_in_r²SCAN": {"shape": "One N lies on a 4-fold site of O, with 4 Cu at 1.81 Å. A 4-fold site of O is empty, 3.66 Å from the N. Of the host's other atoms, these have drawn together: Cu–Cu from 3.00 to 2.42 Å, Cu–Cu from 3.00 to 2.44 Å, Cu–Cu from 3.00 to 2.42 Å, Cu–Cu from 3.00 to 2.44 Å and Cu–Cu from 3.00 to 2.41 Å, and 1 more pairs.", "largest_force_eV_per_Å": 0.03, "triplet_above_the_closed_shell_at_this_structure_and_k_point_eV": 0.99, "nearest_and_most_shifted_atoms": {"columns": "atom, x, y and z (Å from the defect's middle), Bader charge (e), and initial-state shift (eV; Cu 2p, N 1s and O 1s) from its own site in the perfect crystal, or for one of the defect's own atoms from its reference", "rows": ["N1 -1.056 -1.057 1.060 -1.16 +0.15", "Cu2 1.885 1.882 -1.876 +0.22 -0.62", "Cu3 0.157 0.155 -1.858 +0.24 -0.68", "Cu4 1.864 0.162 -0.149 +0.24 -0.65", "Cu5 0.158 1.860 -0.147 +0.24 -0.66", "Cu6 0.006 0.008 2.063 +0.49 -0.33", "Cu7 0.000 -2.068 -0.002 +0.49 -0.35", "Cu8 -2.059 0.003 -0.009 +0.49 -0.33", "Cu9 -2.119 -2.118 2.076 +0.48 -0.44", "O10 3.000 3.016 -3.003 -1.11 -0.55", "O11 -0.922 -0.931 -3.063 -1.11 -0.67", "O12 3.060 -0.926 0.931 -1.11 -0.66", "O13 -0.920 3.076 0.926 -1.11 -0.66", "Cu14 2.090 -0.001 -4.190 +0.56 -0.33", "Cu15 -2.046 2.117 2.047 +0.54 -0.56", "Cu16 -2.087 2.104 -2.101 +0.56 -0.33", "Cu17 -2.056 -2.057 -2.117 +0.54 -0.57"]}, "references": {"N_O(-1)": "One N lies on a 4-fold site of O, with 4 Cu at 1.81 Å."}, "primitive_cell_Å": ["4.2470 0.0000 0.0000", "0.0000 4.2470 0.0000", "0.0000 0.0000 4.2470"], "supercell_matrix": [[-2, 1, 2], [2, -2, 1], [2, 1, 2]], "nearest_image_Å": 12.7}, "run_times": ["r²SCAN relaxation in VASP, with core levels and a triplet's single point, 2 runs (119 to 120 atoms): 826 to 1,066 s each on 16 vCPUs (AMD EPYC).", "r²SCAN relaxation of the perfect cell in VASP, with core levels (120 atoms): 454 s on 16 vCPUs (AMD EPYC).", "r²SCAN single point in VASP, and its Bader charges in critic2, 3 runs (119 to 120 atoms): 458 to 588 s each on 16 vCPUs (AMD EPYC, Intel Xeon).", "r²SCAN single points without a core hole and with each, in VASP, from a semilocal warm-up, 4 runs (119 to 120 atoms): 741 to 1,957 s each on 16 vCPUs (AMD EPYC).", "HSE06 single point without a core hole, in VASP, from a semilocal warm-up, 3 runs (119 to 120 atoms): 1,584 to 2,066 s each on 16 vCPUs (AMD EPYC, Intel Xeon).", "HSE06 single point with a core hole, in VASP, from a semilocal warm-up, 6 runs (119 to 120 atoms): 1,105 to 2,310 s each on 16 vCPUs (AMD EPYC, Intel Xeon).", "PBEsol single points without a core hole and with each, in VASP, from a semilocal warm-up, 4 runs (119 to 120 atoms): 308 to 547 s each on 16 vCPUs (AMD EPYC).", "PBEsol single point without a core hole, in VASP, from a semilocal warm-up (120 atoms): 175 s on 16 vCPUs (AMD EPYC)."]}